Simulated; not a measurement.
{"formula": "Ba2RhCuN", "space_group": "P4/mmm", "property": "orbital make-up of the electronic states", "method": {"name": "r²SCAN+rVV10, with Löwdin's projections of the states", "program": "our DFT code", "known_error": "In our tests on 61 crystals, our DFT code and VASP agreed within 0.05 eV on a centre and 1 point on a share nine times in ten, but another choice of orbitals often changes a share by 10 to 60% of itself, and typically moves a centre by 0.1 eV, or by 0.3 for an early metal's d and 0.7 for a metal's p."}, "notes": ["Our DFT code projects the states on free atoms' orbitals, made orthogonal by Löwdin's method, and our own script averages over energy, so counts and shares are approximate.", "A shell's centre is the mean energy of the middle 80% of its filled states, over all its element's atoms, and its marks are the means around their 10% and 90% points. Its count includes its share of the bonds, so a formally empty shell has one too.", "What a shell has below the lowest energy that is counted, as in the 2s bands of N, O and F, is left out, so its count can be short.", "Energies are from the Fermi level, and states are counted down to −12 eV, or −17 for Ba 5p. A shell may have gaps between its marks, so its centre is a mean and needn't be a level. Weight in a distant band can pull a mark far out, and the centre too.", "Densities of states are of both spins, and are converged to about 5%, except beside narrow peaks and in dips. Those at the Fermi level are averaged over about 0.1 eV, so beside a steep edge they take in its tail.", "The rest of the states lies in shells that aren't named, such as most elements' outer s, or in no orbital, as between the atoms. Most metals' empty p shells aren't projected on, so their neighbours' counts and shares take in part of that weight.", "The empty d shell of Ba is projected on for the shares, and not for the counts.", "The d shell of Ba is wide enough to take in part of the neighbours' states, so its weight at the Fermi level can be too high.", "These states are calculated without spin–orbit coupling, which would split Ba 5p."], "structure": {"cell": {"a": 5.654, "c": 3.78}, "sites": [["Ba", "2e", 0, 0.5, 0.5], ["Rh", "1a", 0, 0, 0], ["Cu", "1c", 0.5, 0.5, 0], ["N", "1b", 0, 0, 0.5]], "relaxed_in": "r²SCAN+rVV10", "starting_structure": "a calculated one from the Alexandria database"}, "values": {"filled_shells": {"Ba 5p": {"electrons_per_atom": 6.0, "centre_eV": -13.61, "lower_mark_eV": -14.2, "upper_mark_eV": -12.9}, "Rh 4d": {"electrons_per_atom": 8.1, "centre_eV": -2.63, "lower_mark_eV": -5.2, "upper_mark_eV": -1.3}, "Cu 3d": {"electrons_per_atom": 9.9, "centre_eV": -2.58, "lower_mark_eV": -2.8, "upper_mark_eV": -2.3}, "N 2p": {"electrons_per_atom": 4.2, "centre_eV": -4.0, "lower_mark_eV": -6.3, "upper_mark_eV": -1.3}}, "states_at_the_fermi_level_per_eV_per_atom": 0.4, "mean_states_per_eV_per_atom_in_ranges_from_the_fermi_level": {"−1.5 to 0 eV": 0.32, "−0.3 to 0 eV": 0.38, "0 to 0.3 eV": 0.4, "0 to 1.5 eV": 0.62}, "shares_at_the_fermi_level_percent": {"Ba 5d": 48, "Rh 4d": 21, "N 2p": 12, "Cu 3d": 2, "the rest": 17}, "states_at_the_fermi_level_per_eV_per_atom_of_its_element": {"Ba 5d": 0.48, "Rh 4d": 0.42, "Cu 3d": 0.034, "N 2p": 0.24}}, "ground_state": {"method": "r²SCAN+rVV10", "program": "our DFT code", "energy_above_hull_meV_per_atom": 60, "magnetic_order": "none"}, "notes_on_the_results": {"notes": ["Within 1.5 eV of the Fermi level the density of states, per eV and atom and averaged over about 0.1 eV, is highest (0.96) at +1.10 eV. Within 1.5 eV of the Fermi level it is lowest (0.19) at −0.90 eV."]}, "run_times": {"this_property": ["Our DFT code, r²SCAN+rVV10 single point with density of states, 2 runs (5 atoms, 441 k-points, 2,448-point k-mesh for the density of states): 27 to 31 s each on 4 vCPUs (AMD EPYC).", "Of these, the runs added for the analysis of the shells (methods run: r²SCAN+rVV10) used 1.8 vCPU-minutes.", "Of these, the runs added for the analysis of the Fermi level (methods run: r²SCAN+rVV10) used 2.1 vCPU-minutes.", "A calculation may also rest on runs that weren't added for it."]}}